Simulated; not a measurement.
{"formula": "TiB2", "space_group": "P6/mmm", "property": "thermal expansion", "method": {"name": "the quasi-harmonic approximation to first order (Grüneisen's relation), by finite displacements in r²SCAN", "program": "The DFT code for the forces and stresses, with our own scripts for the phonons and their sums", "known_error": "In our test of r²SCAN on 24 metals, mostly elements, the mean coefficient near 300 K was typically 10% from the measured one, and nine in ten were within 27%, while along an axis r²SCAN and PBEsol differed by up to 7 × 10⁻⁶/K in seven metals, and by 17 in a layered one."}, "notes": ["The phonons are frozen waves at 2 special wavevectors, in supercells of up to 12 atoms, with the crystal pulled and pushed by up to 0.8%.", "The modes and the stiffness are kept as at 0 K, so above 300 K a real crystal's coefficient usually rises further than these do.", "The full quasi-harmonic approximation, which lets the crystal soften as it swells, is no surer than the first order. Here it takes each frequency as a straight line in the strain, which raised its value by 1 to 8% in our test on seven cubic crystals.", "In our test, a finer set of wavevectors typically moved the Grüneisen parameter of a group of modes by under 0.1, but by up to 0.4, and its mean frequency by up to 6%.", "In a metal the axes are much less sure than their mean.", "Left out are defects, melting and other changes of phase, and any anharmonicity beyond the modes' shift with strain.", "The electrons are smeared by 0.25 eV, which weakens any anomaly that comes from the Fermi surface.", "A mean coefficient is over the directions, and at one temperature unless a range is named. The bulk moduli are Reuss's bound. Those at 0 and 300 K are the static lattice's at those temperatures' volumes, so they have only the softening that comes from swelling. The modes are grouped by frequency, and their Grüneisen parameters are weighted by heat capacity. Those, the thermal pressures and any compliances are at the volume of 0 K with zero-point motion, and the mean coefficient is the thermal pressure over three times the modulus there."], "values": {"mean_linear_expansion_at_300_K_1e-6_per_K": 5.0, "expansion_by_axis_at_300_K_1e-6_per_K": {"a": 3.8, "b": 3.8, "c": 7.4}, "thermal_pressure_by_axis_at_300_K_MPa_per_K": {"a": 3.5, "b": 3.5, "c": 4.1}, "compliances_at_0_K_per_TPa": {"S11 + S12": 1.47, "S13": -0.31, "S33": 2.33}, "mean_linear_expansion_by_temperature_1e-6_per_K": {"100 K": 0.9, "200 K": 3.3, "300 K": 5.0, "400 K": 6.1, "500 K": 6.8, "700 K": 7.5, "1000 K": 7.9, "1300 K": 8.1}, "mean_linear_expansion_from_300_to_1000_K_1e-6_per_K": 7.1, "fully_quasi_harmonic_expansion_at_300_K_1e-6_per_K": 5.1, "mean_gruneisen_parameter_at_300_K": 1.32, "mean_frequency_by_third_of_the_modes_cm-1": {"lowest": 299, "middle": 558, "highest": 793}, "gruneisen_parameter_by_third_of_the_modes": {"lowest": 1.5, "middle": 1.2, "highest": 1.2}, "part_of_mean_expansion_by_third_of_the_modes_1e-6_per_K": {"lowest": 2.7, "middle": 1.4, "highest": 0.9}, "thermal_pressure_at_300_K_MPa_per_K": 3.8, "zero_point_swelling_percent_of_volume": 0.95, "volume_at_300_K_Å3_per_atom": 8.61, "density_at_300_K_g_per_cm3": 4.47, "static_bulk_modulus_GPa": 257, "bulk_modulus_at_0_K_GPa": 250, "bulk_modulus_at_300_K_GPa": 248, "heat_capacity_at_constant_pressure_at_300_K_J_per_K_mol_atoms": 14.8, "specific_heat_at_300_K_J_per_g_K": 0.638, "electrons_part_of_heat_capacity_J_per_K_mol_atoms": 0.1}, "measured": ["The measured bulk modulus is 250 GPa, at 300 K, from the elastic constants, on a single crystal (Okamoto et al., Acta Materialia, 2010).", "The measured heat capacity is 14.29 J/(K·mol of atoms), at 293 K, from a fit to measured values (assessed by Munro, Journal of Research of the National Institute of Standards and Technology, 2000).", "The measured linear thermal expansion is 9.3 × 10⁻⁶/K, along c, a mean over that range, from 300 to 1,073 K, by push-rod dilatometry, on a single crystal (Okamoto et al., Acta Materialia, 2010). Expansion usually quickens as a crystal warms, so a value that takes in higher temperatures tends to lie above the one at 300 K.", "The measured linear thermal expansion is 6.35 × 10⁻⁶/K, in the basal plane, a mean over that range, from 300 to 1,073 K, by push-rod dilatometry, on a single crystal (Okamoto et al., Acta Materialia, 2010). Expansion usually quickens as a crystal warms, so a value that takes in higher temperatures tends to lie above the one at 300 K.", "Measured: bulk modulus 260 GPa (powder, high-pressure X-ray diffraction).", "Measured: bulk modulus 237 GPa.", "Measured: bulk modulus 256 GPa (hexagonal, from single-crystal elastic constants).", "Measured: density 4.5 g/cm³ (whisker).", "Measured: density 4520 kg/m³ (hexagonal).", "Measured: density 4.5 g/cm³ (hexagonal, hP3).", "Measured: heat capacity 45.24 J/(mol K) (303.15 K).", "Measured: heat capacity 10.58 cal/(mol K), or 14.76 J/(K·mol of atoms) (298 K).", "Measured: linear thermal expansion coefficient 8.1 10⁻⁶/K (commercial ceramic).", "Measured: linear thermal expansion coefficient 6.6 10⁻⁶/K (hexagonal, in the basal plane, 298 to 1273 K).", "Measured: linear thermal expansion coefficient 8.65 10⁻⁶/K (along c, 300 to 1000 K, X-ray diffraction).", "Measured: linear thermal expansion coefficient 8.6 10⁻⁶/K (hexagonal, along c, 298 to 1273 K).", "Measured: linear thermal expansion coefficient 7.8 10⁻⁶/K (mean coefficient).", "Measured: linear thermal expansion coefficient 6.63 10⁻⁶/K (polycrystal, in the basal plane, 298 to 1023 K, high-temperature X-ray diffraction).", "Measured: linear thermal expansion coefficient 8.65 10⁻⁶/K (polycrystal, along c, 298 to 1023 K, high-temperature X-ray diffraction).", "Measured: volume 8.55 Å³/atom (diffraction).", "Measured: volume 8.59 Å³/atom (diffraction)."], "structure": {"cell": {"a": 3.025, "c": 3.222}, "sites": [["Ti", "1a", 0, 0, 0], ["B", "2d", "1/3", "2/3", 0.5]], "relaxed_in": "r²SCAN", "starting_structure": "a measured one from the Crystallography Open Database"}, "ground_state": {"method": "r²SCAN", "program": "dft", "energy_above_hull_meV_per_atom": 0, "magnetic_order": "none"}, "notes_on_the_results": {"notes": ["The wavevectors were chosen by the learned potentials PET-OMAD and PET-MAD, which give 6.0 and 6.6 × 10⁻⁶/K for the mean coefficient, on structures that the potentials relaxed and DFT didn't. In our tests such a set typically missed a denser one's mean coefficient by 1%, and one time in ten by 4%, and an axis by three times as much.", "No mode at these wavevectors has a negative Grüneisen parameter.", "In DFT the crystal passes our test of stability at the wavevectors that give these numbers, near the volume that zero-point motion gives it. It is stable throughout the zone in the learned potentials PET-OMAD, PET-MAD and PET-OMat, on structures that the potentials relaxed and DFT didn't.", "A separate calculation of its harmonic spectrum, by frozen waves, found no imaginary mode at its own wavevectors."]}, "run_times": {"this_property": ["The learned potential PET-OMAD, relaxation, and quasi-harmonic phonons in supercells (3-atom unit cell): 37 s on 4 vCPUs (Intel Xeon).", "The learned potential PET-MAD, relaxation, and quasi-harmonic phonons in supercells (3-atom unit cell): 49 s on 4 vCPUs (Intel Xeon).", "The learned potential PET-OMat, relaxation, and quasi-harmonic phonons in supercells (3-atom unit cell): 37 s on 4 vCPUs (Intel Xeon).", "r²SCAN single point, 10 runs (3 atoms, 6,498 k-points): 3 to 5 s each on 4 vCPUs, summing to 33 s.", "r²SCAN single point, 24 runs (12 atoms): from 6 s (308 k-points) to 15 s (320 k-points) on 16 vCPUs, summing to 4.2 min.", "Together these used 78 vCPU-minutes."]}}